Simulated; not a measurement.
{"formula": "SO3", "space_group": "P2_1/c", "property": "dielectric response", "method": {"name": "r²SCAN perturbation theory for the field, and r²SCAN+rVV10 finite displacements for the vibrations, at 0 K", "program": "dft", "known_error": "In our tests against measurements, in r²SCAN, electronic permittivities of main-group and closed-shell compounds were typically 4% too high (65 crystals), and static ones under 20 were 4% off (85, mostly measured at room temperature)."}, "notes": ["The indices and the reflectance, at normal incidence, hold well below the gap and above the vibrations, and the polarisability is by Clausius and Mossotti's relation. A single permittivity is a mean over directions, and the single index and the reflectance follow from the mean electronic permittivity. The principal indices are listed lowest first, and the birefringence is their spread.", "Tensors have x along a and y in the plane of a and b, and a Born tensor is that of the atom at its site's listed position, with a row for each direction of the field. An element's sites are numbered in the structure's order.", "The listed frequencies are harmonic, at Γ and transverse, with each degenerate set given once. Stability away from Γ wasn't calculated.", "The remaining notes are on the crystal's structure and ground state.", "The gap in r²SCAN+rVV10 is typically 20 to 30% too narrow, by our tests."], "values": {"static_permittivity": 5.25, "electronic_permittivity": 2.47, "ionic_permittivity": 2.78, "refractive_index": 1.57, "principal_refractive_indices": [1.519, 1.561, 1.633], "birefringence": 0.115, "reflectance_below_the_gap": 0.049, "electronic_polarisability_Å3_per_formula_unit": 3.99, "static_permittivity_tensor": [[3.33, 0, 0.26], [0, 9.68, 0], [0.26, 0, 2.74]], "electronic_permittivity_tensor": [[2.42, 0, 0.04], [0, 2.67, 0], [0.04, 0, 2.32]], "born_charges_e": [{"site": "S", "mean": 3.3, "tensor": [[3.18, -0.1, 0.24], [0.44, 4.05, -0.98], [0.23, 0.29, 2.67]]}, {"site": "O1", "mean": -1.47, "tensor": [[-1.39, -0.76, -0.25], [-1.26, -2.16, -0.49], [-0.25, -0.3, -0.86]]}, {"site": "O2", "mean": -0.92, "tensor": [[-0.74, -0.09, -0.24], [-0.07, -0.94, -0.07], [-0.1, -0.3, -1.07]]}, {"site": "O3", "mean": -0.92, "tensor": [[-1.06, -0.28, 0.24], [-0.07, -0.95, 0.02], [0.12, 0.18, -0.75]]}], "infrared_active_frequencies_cm-1": [82, 142, 198, 232, 258, 320, 322, 335, 442, 458, 539, 577, 588, 633, 671, 782, 791, 1211, 1258, 1493, 1496], "permittivity_that_each_adds": [0.01, 0.02, 0.0, 0.0, 0.0, 0.09, 1.75, 0.01, 0.34, 0.04, 0.1, 0.0, 0.0, 0.0, 0.13, 0.05, 0.14, 0.05, 0.0, 0.04, 0.01], "other_optical_frequencies_cm-1": [52, 60, 81, 82, 159, 204, 238, 259, 321, 324, 328, 442, 463, 542, 576, 585, 643, 671, 784, 805, 1212, 1260, 1484, 1523], "highest_polar_longitudinal_frequency_cm-1": 1532}, "measured": ["Measured on SO3 (phase not stated): static permittivity 3.64 (292 K, at 357 MHz)."], "structure": {"cell": {"a": 6.062, "b": 4.03, "c": 8.85, "beta": 109.95}, "sites": [["S", "4e", 0.1807, 0.024, 0.295], ["O", "4e", 0.0029, 0.2268, 0.6645], ["O", "4e", 0.2868, 0.1961, 0.4403], ["O", "4e", 0.2977, 0.6472, 0.7059]], "relaxed_in": "r²SCAN+rVV10", "starting_structure": "a measured one from the Crystallography Open Database"}, "ground_state": {"method": "r²SCAN+rVV10", "program": "dft", "energy_above_hull_meV_per_atom": 0, "magnetic_order": "none"}, "notes_on_the_results": {"notes": ["Of the 2.78 that the ions add to the mean permittivity, 1.75 comes from the vibration at 322 cm⁻¹ (kinetic energy 62% S and 38% O) and 0.34 from that at 442 cm⁻¹ (73% O and 27% S). The polar vibrations' mean frequency, weighted by what each adds and taken over inverse squares, is 364 cm⁻¹. That leaves out those under 320 cm⁻¹, which together add only 0.03.", "The lowest optical vibration's kinetic energy is 60% O and 40% S, and the highest one's 52% O and 48% S.", "The structure's symmetry forbids piezoelectricity.", "The remaining notes are on the crystal's structure and ground state.", "Its volume ends 8% smaller than in the measured structure from which it began. The calculation leaves out thermal and zero-point expansion."]}, "run_times": {"this_property": ["r²SCAN+rVV10 finite-difference Γ-point phonons with their ground state (16 atoms, 50 k-points): 4.5 min on 16 vCPUs (AMD EPYC).", "r²SCAN DFPT permittivity and Born charges with their ground state (16 atoms, 50 k-points): 77 s on 16 vCPUs (AMD EPYC).", "Together these used 93 vCPU-minutes."]}}